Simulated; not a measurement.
{"formula": "Y2AlSi", "space_group": "Amm2", "property": "Bader charges", "method": {"name": "r²SCAN, with Bader's analysis of the density", "program": "our DFT code", "known_error": "In our tests on over 100 crystals, our DFT code's and VASP's mean charges of an element differed by 0.01 e in the median, and by about 0.3 e at most, in perchlorates, where our DFT code's match a calculation with all the electrons."}, "notes": ["Sites are numbered by element in the order of the structure's list, and are given only where an element's atoms differ by 0.05 e or more.", "A Bader charge is not an oxidation state: in a salt it's usually smaller, and in an alloy it also counts how the atoms share the space.", "Our own script averages the atoms' charges, and gives any maximum of the density on a bond between two like atoms of a non-metal or metalloid to those atoms.", "Electrons between the atoms, as in an electride, count as an atom's unless the density has a maximum there."], "caution": "The crystal's structure or ground state is in some doubt; see the notes after the results.", "structure": {"cell": {"a": 3.987, "b": 4.327, "c": 10.883}, "sites": [["Y", "2a", 0, 0, 0], ["Y", "2b", 0.5, 0, 0.2839], ["Al", "2a", 0, 0, 0.7117], ["Si", "2b", 0.5, 0, 0.5677]], "relaxed_in": "r²SCAN", "starting_structure": "a calculated one from the Open Quantum Materials Database"}, "values": {"mean_charges_e": {"Y": 1.5, "Al": -0.51, "Si": -2.49}, "charges_of_unlike_sites_e": {"Y1": 1.54, "Y2": 1.46}, "mean_basin_volumes_Å3": {"Y": 17.9, "Al": 24.3, "Si": 33.7}}, "ground_state": {"method": "r²SCAN", "program": "our DFT code", "energy_above_hull_meV_per_atom": 0, "magnetic_order": "antiferromagnetic"}, "notes_on_the_results": {"notes": ["The remaining notes are on the crystal's structure and ground state.", "Only some starts reach its moments, and DFT often gives such a metal moments that the real one lacks, so this one's may not be real."]}, "run_times": {"this_property": ["Our DFT code, r²SCAN single point with Bader charges (8 atoms, 1,152 k-points, spin-polarised): 41 s on 16 vCPUs (AMD EPYC)."]}}